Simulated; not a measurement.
{"formula": "CdFe2O4", "space_group": "Fd-3m", "property": "the gap in a hybrid made for molecules, with unscreened exchange at long range", "method": {"name": "a long-range corrected hybrid, starting from the crystal as relaxed in r²SCAN+U (U = 2.5 eV on Fe)", "program": "dft", "settings": {"hybrid": "LC-wPBE"}, "run_in": "LC-ωPBE", "as_run": ["The DFT code calculated the crystal as relaxed in r²SCAN+U, with no atom moved and in its magnetic order, in LC-ωPBE, which has no exact exchange at short range and 100% at long range, on PBE."], "in_general": "CAM-B3LYP (Yanai et al., 2004) and LC-ωPBE (Vydrov and Scuseria, 2006) lack a crystal's screening. Spin–orbit coupling and zero-point motion are left out. Allowing for those, in our tests CAM-B3LYP's gaps were 1 to 3 eV too wide in semiconductors and main-group oxides, and LC-ωPBE's 4 to 5, reaching 5 and 7 with partly filled d shells. CAM-B3LYP was within about 1 eV in alkali halides and alkaline-earth fluorides. The DFT code gives the levels and the moments. Our own scripts find the band edges, taking levels between the k-mesh's points from a like hybrid of shorter range."}, "notes": ["The DFT code calculated the crystal as relaxed in r²SCAN+U, with no atom moved and in its magnetic order, in LC-ωPBE, which has no exact exchange at short range and 100% at long range, on PBE."], "values": {"band_gap_by_LC-ωPBE_in_eV": 8.77}, "structure": {"origin_choice": 2, "cell": {"a": 8.733}, "sites": [["Cd", "8a", 0.125, 0.125, 0.125], ["Fe", "16d", 0.5, 0.5, 0.5], ["O", "32e", 0.2673, 0.2673, 0.2673]], "relaxed_in": "r²SCAN+U (U = 2.5 eV on Fe)", "starting_structure": "a calculated one from the Materials Project"}, "notes_on_the_results": {"notes": ["Band gap (LC-ωPBE): 8.77 eV, indirect. The least direct gap is 8.81 eV. That is in the zone of the magnetic cell, which is twice as large as the crystal's primitive cell and folds its bands. r²SCAN+U's own gap is 2.40 eV, and its least direct gap is 2.45 eV.", "Moments in LC-ωPBE: Fe 4.08 (4.02 before) μB, with a net moment of 0.00 μB per formula unit."]}, "run_times": {"this_calculation": ["LC-ωPBE single point (28 atoms, 32 k-points, spin-polarised): 4.8 min on 16 vCPUs (AMD EPYC).", "The DFT code, double-range-separated hybrid single point with band energies (28 atoms, 32 k-points, bands at 3 k-points, spin-polarised): 8.7 min on 16 vCPUs (Intel Xeon).", "Together these used 3.6 vCPU-hours."]}}